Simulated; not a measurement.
{"formula": "MgZn2SeO6", "space_group": "C2/c", "property": "effective masses", "method": {"name": "r²SCAN without spin–orbit coupling or phonons, as the bare bands' conductivity masses, averaged over each edge's carriers at 300 K", "program": "The DFT code and BoltzTraP2 26.3.1", "known_error": "We have no test on bands as narrow as its holes', whose masses depend strongly on the functional, and whose real carriers often hop as small polarons, while in our tests the electrons' masses of 12 semiconductors were 8% off HSE06's."}, "notes": ["A carrier's mass is the harmonic mean over directions.", "The distance to the next band is the least at one k-point, among the states within 0.1 eV of the edge.", "Coordinates of k are in the reciprocal axes of the conventional cell.", "The remaining notes are on the crystal's structure and ground state.", "The gap of an oxide of Zn, Cd, In or tetravalent Sn in r²SCAN is often half the real one."], "values": {"electron_mass_mₑ": 0.34, "electron_masses_by_direction_mₑ": {"at 7° from [10−1]": 0.31, "along b": 0.34, "at 21° from the normal to the ab plane": 0.38}, "electron_density_of_states_mass_mₑ": 0.33, "effective_density_of_conduction_states_at_300_K_per_cm3": 4.8e+18, "conduction_bottom_at": "Γ", "distance_to_the_next_conduction_band_eV": 1.67, "hole_mass_mₑ": 3.7, "hole_masses_by_direction_mₑ": {"normal to the bc plane": 1.7, "along c": 6.4, "along b": 15}, "hole_density_of_states_mass_mₑ": 15, "effective_density_of_valence_states_at_300_K_per_cm3": 1.5e+21, "valence_top_at": "near k = (0, 0.33, 0.2)", "distance_to_the_next_valence_band_eV": 0.0}, "structure": {"cell": {"a": 9.366, "b": 8.776, "c": 5.181, "beta": 96.34}, "sites": [["Mg", "4e", 0, 0.0852, 0.25], ["Zn", "8f", 0.1819, 0.4014, 0.2884], ["Se", "4e", 0, 0.74, 0.25], ["O", "8f", 0.1013, 0.2454, 0.059], ["O", "8f", 0.1094, 0.1019, 0.6278], ["O", "8f", 0.1204, 0.3985, 0.6408]], "relaxed_in": "r²SCAN", "starting_structure": "a calculated one from the Alexandria database"}, "ground_state": {"method": "r²SCAN", "program": "dft", "energy_above_hull_meV_per_atom": 79, "magnetic_order": "none"}, "run_times": {"this_property": ["r²SCAN single point with band energies, 5 runs (20 atoms, 48 k-points): from 10 s (bands at 78 k-points) to 16 s (bands at 320 k-points) on 16 vCPUs (AMD EPYC), summing to 64 s.", "r²SCAN single point with band energies (20 atoms, 48 k-points, bands at 1 k-point): 9 s on 4 vCPUs (AMD EPYC).", "BoltzTraP2, band interpolation and Boltzmann transport (20 atoms, 7 bands, 603 irreducible k-points): 7 s on 4 vCPUs (AMD EPYC).", "Together these used 18 vCPU-minutes."]}}